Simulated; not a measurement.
{"formula": "Co2FeAl", "space_group": "P4/mmm", "property": "magnetic moments under pressure", "method": {"name": "r²SCAN, from cells of slightly less and more volume with the shape and atoms relaxed, at 0 K", "program": "dft", "known_error": "In our tests of r²SCAN on three strongly magnetic metals, the net moment's fall with pressure was within 12% of the measured one in two of them, but three times too small in YFe₂, and in 29 crystals whose d ln m/d ln V was 1 or more, another meta-GGA found no magnetic order in half, and typically differed by a factor of two in the rest."}, "notes": ["The remaining notes are on the crystal's structure and ground state.", "r²SCAN puts the magnetic metals Cr, Fe and Co too low in energy beside many of their compounds, so one that has been made can seem unstable, most of all where that element is among its competing phases.", "r²SCAN can give a metal moments that are too large, or that the real one lacks, and can choose the wrong order."], "values": {"log_moment_slope_with_log_volume": 0.4, "hydrostatic_bulk_modulus_GPa": 198}, "structure": {"cell": {"a": 2.843, "c": 5.649}, "sites": [["Co", "2g", 0, 0, 0.241], ["Fe", "1c", 0.5, 0.5, 0], ["Al", "1d", 0.5, 0.5, 0.5]], "relaxed_in": "r²SCAN", "starting_structure": "a calculated one from the Open Quantum Materials Database"}, "ground_state": {"method": "r²SCAN", "program": "dft", "energy_above_hull_meV_per_atom": 34, "magnetic_order": "ferromagnetic"}, "notes_on_the_results": {"notes": ["With 2% less and more volume (steps of 0.02 in ln V), and the shape and atoms relaxed, in the same magnetic order, the pressure changes by +4.13 and −3.77 GPa, which is a bulk modulus of 198 GPa. Each 1% of volume changes a by 0.33% and c by 0.35%.", "The integral of the spin density's size, which is 1.57 μB per atom, changes by −0.78% when squeezed and by +0.81% when stretched, so d ln m/d ln V is 0.40. The net moment changes by −0.015 and +0.017 μB per formula unit.", "The remaining notes are on the crystal's structure and ground state.", "The crystal lies 34 meV per atom above another structure of this formula, one from the Materials Project in space group Fm-3m."]}, "run_times": {"this_property": ["r²SCAN relaxation in a fixed cell, 5 runs (4 atoms, 4,624 k-points, spin-polarised): from 9 s (1 step) to 16 s (3 steps) on 16 vCPUs (AMD EPYC), summing to 62 s."]}}